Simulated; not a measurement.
{"formula": "PoSeS", "space_group": "P2_1/m", "property": "refractive index and optical absorption", "method": {"name": "r²SCAN with spin–orbit coupling, by independent particles, with the shift that would give HSE06's gap without the coupling, and without excitons, local fields or phonons", "program": "dft", "known_error": "In our tests it missed 15 measured gaps of compounds of Tl, Pb or Bi by 0.4 eV on average, mostly too low, and eight refractive indices were 4% too high."}, "notes": ["Each transition is smeared by 0.1 eV, which limits how well an onset is placed.", "The remaining notes are on the crystal's structure and ground state.", "Nearly all the compounds of Po from which the hull is built are copies of like elements' compounds, so a missing competing phase is likelier than usual.", "The ground state's two gaps alone don't show whether spin–orbit coupling has inverted the bands.", "Without spin–orbit coupling, the gap in r²SCAN+rVV10 of a compound of Pb, Bi or Po can be far wider than the real one, as it is in PbTe and Bi₂Te₃.", "With spin–orbit coupling a gap in r²SCAN+rVV10 is usually too narrow, unless the bands are inverted, so it needn't be nearer the real one than the gap without."], "caution": "Some of these results are doubtful; see the notes after them.", "values": {"refractive_index_at_long_wavelengths": 4.52, "electronic_permittivity": 20.4, "refractive_index_at_589_nm": 4.93, "refractive_index_at_589_nm_by_polarisation": {"along b": 4.91, "along c": 4.94, "along a": 4.99}, "birefringence_at_long_wavelengths": 0.617, "birefringence_at_589_nm": 0.081, "abbe_number": null, "onset_of_direct_absorption_at_1_per_μm_eV": 0.67, "onset_above_band_gap_eV": 0.31, "onset_of_direct_absorption_at_10_per_μm_eV": 1.15, "direct_absorption_at_589_nm_per_μm": 50, "efficiency_of_an_ideal_solar_cell_0.5_μm_thick_by_direct_absorption_percent": 7.1}, "structure": {"cell": {"a": 6.065, "b": 3.987, "c": 6.907, "beta": 89.75}, "sites": [["Po", "2e", -0.0002, 0.25, 0.2445], ["Se", "2e", 0.7206, 0.25, 0.5892], ["S", "2e", 0.2566, 0.25, 0.9205]], "relaxed_in": "r²SCAN+rVV10", "starting_structure": "a guess, made by putting other elements into another crystal's structure, with its cell estimated from like compounds, by learned potentials and a fit to DFT's volumes"}, "ground_state": {"method": "r²SCAN+rVV10", "program": "dft", "energy_above_hull_meV_per_atom": 0, "magnetic_order": "none"}, "notes_on_the_results": {"notes": ["Every transition is moved up by 0.25 eV, which without the coupling would make the least direct gap 1.07 eV, as in HSE06. The coupling narrows r²SCAN's least direct gap by 0.60 eV, to 0.22 eV, which the shift makes 0.47 eV. It narrows r²SCAN's band gap by 0.58 eV, and the same change turns the 0.95 eV in HSE06 into 0.36 eV.", "The polarisations' onsets lie close together: their spread, from where one reaches 1 per μm to where all do, is 0.02 eV.", "Up to 7 eV, the mean ε₂, smoothed by 0.1 eV, has peaks of 25 at 2.8 eV and 18 at 4.3 eV.", "Light of 589 nm lies above the direct gap, so the index there is the real part of a complex one, which we haven't tested and which can change fast with the wavelength. The mean index doesn't rise from 656 nm to 486, where it is 5.05 and 4.29, so it has no Abbe number.", "Sunlight (AM1.5G) offers 67.4 mA/cm² above the band gap of 0.36 eV, of which a film 500 nm thick on a mirror, with no reflection at its front, absorbs 61.4 by direct transitions. With only the radiative loss of a perfect absorber with that gap, a film's efficiency would be 7.1%. That is as uncertain as the absorption near the edge.", "Without the coupling, by the same functional and shift, absorption would reach 1 per μm at 1.40 eV, which is 0.45 eV above its band gap of 0.95 eV; the spread between polarisations would be 0.22 eV; at 589 nm the absorption would be 17 per μm and the index 5.49; a film's efficiency would be 20.7%.", "Local fields would lower the index and the absorption most for light polarised perpendicular to its layers. In our tests on four layered semiconductors, that index less the one within the layers was 0.2 to 0.6 too high, so a large birefringence may be half the real one, and a small one many times too small or of the wrong sign. The shift exceeds the unshifted direct gap with the coupling, so the strength of the absorption near the edge is uncertain."]}, "run_times": {"this_property": ["r²SCAN single point, 2 runs (6 atoms): 14 s (60 k-points) and 37 s (216 k-points) on 4 vCPUs (Intel Xeon).", "r²SCAN single point with band energies (6 atoms, 144 k-points, bands at 220 k-points): 20 s on 16 vCPUs (Intel Xeon).", "r²SCAN single point with band energies, 2 runs (6 atoms, 144 k-points): 19 s (bands at 15 k-points) and 32 s (bands at 59 k-points) on 4 vCPUs (Intel Xeon).", "HSE06 single point with band energies (6 atoms, 96 k-points, bands at 6 k-points): 13 s on 16 vCPUs (AMD EPYC).", "r²SCAN+SOC single point with band energies (6 atoms, 90 k-points, with a search for the band edges over many further k-points): 6.2 min on 16 vCPUs (Intel Xeon).", "r²SCAN+SOC ground state and band symmetries (6 atoms, 128 k-points): 55 s on 16 vCPUs (Intel Xeon).", "r²SCAN+SOC single point with independent-particle optics (6 atoms, 378 k-points, 3,024-point k-mesh for the optics, 62 empty bands): 41 min on 16 vCPUs (Intel Xeon).", "r²SCAN single point with independent-particle optics (6 atoms, 378 k-points, 3,024-point k-mesh for the optics, 31 empty bands): 2.5 min on 16 vCPUs (Intel Xeon).", "r²SCAN single point with independent-particle optics (6 atoms, 200 k-points, 31 empty bands, k·p interpolation between the k-points): 17 min on 4 vCPUs (Intel Xeon).", "Together these used 15 vCPU-hours."]}}